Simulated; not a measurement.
{"formula": "LaMgGa", "space_group": "P-62m", "property": "Seebeck coefficient against doping and temperature", "of": {"carriers": "electrons"}, "method": {"name": "Boltzmann equation at a constant relaxation time, on HSE06's bands with spin–orbit coupling, as our own script fitted them to its levels and r²SCAN's", "program": "The DFT code and BoltzTraP2 26.3.1", "known_error": "In our tests on five undoped semimetals at 300 K, it had the wrong sign in two, and missed the measured coefficients by 8 to 79 μV/K, while it gave another, Fe₂VAl, a false gap of about 1 eV. In later tests with the DFT code on ScAs and WSi₂, whose bands overlap by over 1 eV, it had the right signs, and missed their small coefficients by up to 7 μV/K. Our only test on a doped crystal whose bands overlap by over 0.1 eV in r²SCAN was Cu₃SbSe₄, which is really a semiconductor, and there it missed measured coefficients by up to 370 μV/K."}, "notes": ["BoltzTraP2 interpolated the bands from 518 k-points that symmetry leaves distinct, and misses further points near the edges by about 1 meV.", "Each mass is that of one parabolic band with as many electrons and the same conductivity or Seebeck coefficient. Those are of the electrons alone, and count the undoped crystal's own among them.", "The values without an axis are for grains of all orientations side by side.", "While one sign of carrier conducts, the coefficient depends on how the relaxation time changes with energy, and not on its length. The second set of values has scattering in proportion to the density of states, which in doped crystals missed measurements by more, nearly always falling short, and sometimes had the wrong sign. Among undoped semimetals it had the measured sign in CoSi, NbP, NbAs, TaAs and ScAs, but on r²SCAN's bands not in Fe₂VAl.", "Doping only moves the Fermi level in the static crystal's bands, which is crude at 10²¹ per cm³. Phonon drag and polarons are left out, and whether the crystal can be so doped or so heated isn't calculated."], "caution": "Some of these results are doubtful; see the notes after them.", "structure": {"cell": {"a": 7.582, "c": 4.63}, "sites": [["La", "3f", 0.4234, 0, 0], ["Mg", "3g", 0.7589, 0, 0.5], ["Ga", "1a", 0, 0, 0], ["Ga", "2d", "1/3", "2/3", 0.5]], "relaxed_in": "r²SCAN", "starting_structure": "a measured one from the Crystallography Open Database"}, "values": {"net_doping_per_cm3": [1e+18, 1e+19, 1e+20, 1e+21], "seebeck_coefficient_microvolt_per_K": {"300 K": [-14, -15, -25, -36], "600 K": [-9, -10, -25, -60], "900 K": [-2, -3, -15, -67]}, "seebeck_coefficient_with_scattering_by_density_of_states_microvolt_per_K": {"300 K": [2, 1, 0, 17], "600 K": [2, 2, 1, 16], "900 K": [3, 3, 4, 15]}, "seebeck_coefficient_by_axis_microvolt_per_K": {"a": {"300 K": [10, 9, 0, -63], "600 K": [18, 17, 1, -94], "900 K": [7, 6, -8, -96]}, "c": {"300 K": [-31, -32, -40, -23], "600 K": [-27, -28, -41, -40], "900 K": [-9, -10, -20, -46]}}, "conductivity_over_relaxation_time_1e18_per_ohm_m_s": {"300 K": [22, 22, 24, 51], "600 K": [26, 26, 27, 48], "900 K": [33, 33, 34, 47]}, "conductivity_over_relaxation_time_by_axis_1e18_per_ohm_m_s": {"a": {"300 K": [13, 13, 13, 25], "600 K": [16, 16, 16, 27], "900 K": [21, 21, 20, 29]}, "c": {"300 K": [38, 39, 44, 100], "600 K": [47, 47, 50, 90], "900 K": [58, 58, 60, 82]}}, "undoped_seebeck_coefficient_microvolt_per_K": {"300 K": -14, "600 K": -8, "900 K": -2}, "undoped_seebeck_coefficient_with_scattering_by_density_of_states_microvolt_per_K": {"300 K": 2, "600 K": 2, "900 K": 3}, "undoped_seebeck_coefficient_by_axis_microvolt_per_K": {"a": {"300 K": 10, "600 K": 18, "900 K": 7}, "c": {"300 K": -31, "600 K": -27, "900 K": -8}}, "undoped_conductivity_over_relaxation_time_1e18_per_ohm_m_s": {"300 K": 22, "600 K": 26, "900 K": 33}, "undoped_conductivity_over_relaxation_time_by_axis_1e18_per_ohm_m_s": {"a": {"300 K": 13, "600 K": 16, "900 K": 21}, "c": {"300 K": 38, "600 K": 47, "900 K": 58}}, "undoped_carriers_of_each_sign_per_cm3": {"300 K": 1.1e+20, "600 K": 1.7e+20, "900 K": 2.9e+20}, "fermi_level_above_the_conduction_band_bottom_eV": {"300 K": [0.13, 0.13, 0.16, 0.32], "600 K": [0.13, 0.13, 0.15, 0.3], "900 K": [0.12, 0.12, 0.14, 0.27]}, "conductivity_mass_in_electron_masses": {"300 K": [0.23, 0.23, 0.27, 0.56], "600 K": [0.33, 0.33, 0.36, 0.61], "900 K": [0.47, 0.48, 0.49, 0.7]}, "seebeck_mass_in_electron_masses": {"300 K": [0.67, 0.68, 0.74, 1.2], "600 K": [0.83, 0.83, 0.87, 1.2], "900 K": [1.0, 1.0, 1.0, 1.2]}, "highest_power_factor_over_relaxation_time_1e10_W_per_m_K2_s": {"300 K": 6.7, "600 K": 17, "900 K": 21}, "doping_at_that_power_factor_per_cm3": {"300 K": 1e+21, "600 K": 1e+21, "900 K": 1e+21}, "seebeck_coefficient_at_that_power_factor_microvolt_per_K": {"300 K": -36, "600 K": -60, "900 K": -67}, "overlap_of_these_bands_eV": 0.25}, "ground_state": {"method": "r²SCAN", "program": "dft", "energy_above_hull_meV_per_atom": 0, "magnetic_order": "none"}, "notes_on_the_results": {"notes": ["The bands are r²SCAN's, corrected by a fit to HSE06's own levels at 51 k-points. Near the edges the fit misses a point that is left out of it by about 8 meV, on average.", "The bands have an overlap of 0.25 eV, against an overlap of 0.36 eV in r²SCAN with spin–orbit coupling. A narrow gap or an overlap can change much with the method, and these results with it. HSE06 places f bands only roughly, so these results would be unreliable if the narrow f bands of La lay near a band edge, which this calculation doesn't tell.", "Within 0.3 eV of their bottom, the conduction bands have minima at a point near k = (0.2, 0.2, 0) (6 valleys), at a point near k = (0.5, 0, 0.25) (6 valleys, with one spin, 0.27 eV higher) and at a point near k = (0.5, 0, 0.25) (6 valleys, with one spin, 0.30 eV higher). Here k is in the reciprocal axes of the conventional cell. Valleys with a barrier of under 15 meV between them count as one. Where the coupling parts the spins, a valley that is named for a point may lie beside it.", "If the real crystal has a gap, even HSE06 may leave it too narrow or closed, since the structure was relaxed without one, which can move the bonds that set it.", "The undoped crystal's own electrons and holes change the coefficient by 10 μV/K or more up to 10²⁰ per cm³ at 300 K, up to 10²⁰ at 600 K and up to 10²¹ at 900 K, and the second set's often at heavier doping and lower temperature too. Those values hang on the overlap, and on giving electrons and holes the same relaxation time.", "The undoped values hang on the overlap, and the coefficient above all on the assumption that electrons and holes have the same relaxation time. At 300, 600 and 900 K the two sets disagree even in its sign, so the bands alone don't settle it.", "The highest power factor is sought among the dopings of 10¹⁷ to 10²¹ per cm³ that give the coefficient the carriers' own sign, and leave the Fermi level within 0.5 eV of the overlap. At 300, 600 and 900 K it is still rising at one of those limits. At 300, 600 and 900 K its coefficient is under 100 μV/K in size, so the carriers' own conduction of heat would leave a poor thermoelectric."]}, "run_times": {"this_property": ["r²SCAN+SOC single point with band energies, 10 runs (9 atoms, 324 k-points): from 23 s (bands at 9 k-points) to 67 s (bands at 123 k-points) on 16 vCPUs (AMD EPYC), summing to 7.0 min.", "Gaussian-process model of a hybrid's correction to the bands, 4 runs: 4 to 7 s each on 4 vCPUs (AMD EPYC), summing to 22 s.", "HSE06+SOC single point with band energies, 3 runs (9 atoms, 36 k-points, light settings): from 11 min (bands at 12 k-points) to 15 min (bands at 18 k-points) on 16 vCPUs (AMD EPYC), summing to 38 min.", "BoltzTraP2, band interpolation and Boltzmann transport (9 atoms, 24 bands, 518 irreducible k-points): 25 s on 4 vCPUs (AMD EPYC).", "BoltzTraP2, band interpolation and search for valleys (9 atoms, 24 bands, 518 irreducible k-points): 17 s on 4 vCPUs (AMD EPYC).", "Together these used 12 vCPU-hours."]}}